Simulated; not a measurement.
{"formula": "(NH4)2HPO4", "space_group": "P2_1/c", "property": "spin–orbit splittings at the band edges", "method": {"name": "r²SCAN with spin–orbit coupling", "program": "dft", "known_error": "In our tests on 11 semiconductors with no atom heavier than tellurium, r²SCAN's split-off energies were typically 5% under the measured ones (in Carrier and Wei, arXiv:cond-mat/0403409), while its gaps are usually too narrow, and its spin splittings have had only one test against measurement (Sakano et al., arXiv:1205.3005)."}, "notes": ["The bands, and so the gap, were made self-consistent with spin–orbit coupling, with no atom moved.", "The crystal has an inversion, which with time reversal keeps every level twofold, so no band's spins are split.", "The remaining notes are on the crystal's structure and ground state.", "In a crystal of molecules, the gap in r²SCAN+rVV10 was typically 35 to 45% narrower than by G₀W₀ in our tests."], "structure": {"cell": {"a": 10.642, "b": 6.634, "c": 7.791, "beta": 110.05}, "sites": [["N", "4e", 0.0477, 0.1056, 0.2134], ["N", "4e", 0.3768, 0.109, 0.1518], ["H", "4e", 0.0021, 0.1045, 0.3108], ["H", "4e", 0.0246, 0.6553, 0.4066], ["H", "4e", 0.085, -0.0342, 0.1972], ["H", "4e", 0.1236, 0.2133, 0.2483], ["H", "4e", 0.3259, 0.6308, 0.95], ["H", "4e", 0.3216, 0.0999, 0.0128], ["H", "4e", 0.3326, 0.2148, 0.2099], ["H", "4e", 0.3786, -0.0302, 0.2125], ["H", "4e", 0.4735, 0.1549, 0.1665], ["P", "4e", 0.2526, 0.6019, 0.1844], ["O", "4e", 0.1245, 0.7252, 0.1048], ["O", "4e", 0.2324, 0.0904, 0.7795], ["O", "4e", 0.3011, 0.5233, 0.0245], ["O", "4e", 0.3658, 0.7313, 0.3137]], "relaxed_in": "r²SCAN+rVV10", "starting_structure": "a measured one from the Crystallography Open Database"}, "values": {"r²SCAN_gap_without_the_coupling_eV": 5.64, "r²SCAN_gap_with_the_coupling_eV": 5.64, "valence_top_at": "Γ", "conduction_bottom_at": "Γ", "valence_spin_splitting_meV": 0, "valence_spin_splitting_coefficient_α_eV_Å": 0, "conduction_spin_splitting_meV": 0, "conduction_spin_splitting_coefficient_α_eV_Å": 0}, "ground_state": {"method": "r²SCAN+rVV10", "program": "dft", "energy_above_hull_meV_per_atom": 0, "magnetic_order": "none"}, "notes_on_the_results": {"notes": ["Without the coupling, neither edge is a threefold level that lies clear of the other bands, so no split-off energy is given.", "The remaining notes are on the crystal's structure and ground state.", "Its volume ends 5% smaller than in the measured structure from which it began. The calculation leaves out thermal and zero-point expansion."]}, "run_times": {"this_property": ["r²SCAN single point, 2 runs (64 atoms): 7 s (24 k-points) and 9 s (72 k-points) on 16 vCPUs (AMD EPYC).", "r²SCAN single point with band energies, 2 runs (64 atoms, 24 k-points): 9 s (bands at 5 k-points) and 17 s (bands at 55 k-points) on 16 vCPUs (AMD EPYC).", "r²SCAN+SOC single point with band energies (64 atoms, 24 k-points, with a search for the band edges over many further k-points): 30 s on 16 vCPUs (AMD EPYC).", "Together these used 19 vCPU-minutes."]}}